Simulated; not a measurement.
{"material": "amorphous SiO₂/largely crystalline HfO₂ with an oxide layer of 50% Al and 50% Y", "family": "dipole layers between amorphous silica and largely crystalline hafnia", "design": {"dopant": "Y", "codopant": "Al", "share": 50}, "added_cations_1e14_per_cm2": {"Al": 3.63, "Y": 3.63}, "method": "Learned potentials made this structure. NEP89 quenched the two films, and PET-MAD relaxed them, and then, with every mass set to 25 u, melted the middle of the stack at 5000 K, held it at 3200 K for 4.5 ps, cooled it to 1400 K in 9 ps and then to 100 K, and relaxed it. r²SCAN at 500 eV (PAW, Γ point, dipole correction) then relaxed it for up to 12 steps, towards 0.12 eV/Å. Atoms tagged 0 stayed where the potentials put them, and those tagged 2 moved as one body. The undoped stacks' and crystalline oxides' values were calculated beforehand in the DFT code, with the same PAW files. A threshold shift is the vacuum step of a blank, which is the same stack with a layer of HfO₂, less this stack's.", "check_against_measurements": "This method missed its check: for six elements, differences between mean shifts were 0.32 V off, where 0.25 was allowed and predicting no change gives 0.44. That supports a large change's direction, and not its size. The other quantities are unchecked. Measured with Al alone, in other stacks: +40 mV for each 10¹⁴/cm² (Suarez-Segovia et al., IEEE Electron Device Letters), and +0.12 V for 0.56 nm of its oxide (Zheng et al., IEEE Transactions on Electron Devices, 2022). Measured with Y alone, in other stacks: −0.14 V for 0.1 nm of its oxide, and −0.22 V for 0.7 nm (Zheng et al., IEEE Transactions on Electron Devices, 2022).", "limits": "There is no silicon channel, gate metal or fixed charge, and the layer was put at the interface by hand. The potentials have no explicit long-range electrostatics. PET-MAD's energies favour large dipoles more than r²SCAN's do, so it probably exaggerates differences between layers. The slab's free faces can set its gap. The melt's height is fixed by an assumed volume for each oxide, which the added thickness mostly repeats.", "note": "This is one small glass. Its step scatters from glass to glass by 0.6 to 1.2 V, depending on the layer, so only the mean of many is a prediction. A state's shares are as the DFT code divides it among the atoms, and another division would give other shares.", "zero_of_the_shifts": "The blank only adds HfO₂ to HfO₂, which should shift nothing, yet its vacuum step lies 0.26 ± 0.05 V from that of the stack with no layer, for an unknown cause. So the zero of these shifts is unsure by about that much, and those from the blank were mostly more negative than the measured ones. This layer's mean shift is negative from the blank and positive from the stack with no layer, so the calculation doesn't show which way it moves a threshold.", "threshold_shift_of_all_cells_V": {"mean": -0.181, "standard_error": 0.07, "cells": 128, "mean_from_the_stack_with_no_layer": 0.084}, "r2SCAN": {"vacuum_step_hafnia_less_silica_eV": 0.807, "slab_gap_eV": 2.518, "highest_filled_state_shares": {"O": 0.95, "Si": 0.0, "Hf": 0.05, "Al": 0.0, "Y": 0.0}, "lowest_empty_state_shares": {"O": 0.38, "Si": 0.03, "Hf": 0.01, "Al": 0.0, "Y": 0.58}, "threshold_shift_V": -1.775, "largest_force_left_eV_per_angstrom": 0.077, "dopants": {"Al": {"effective_coordination_number": 4.07, "oxygen_bond_angstrom": 1.783, "share_of_its_oxygens_on_Si": 0.44, "share_of_its_oxygens_on_Hf": 0.56}, "Y": {"effective_coordination_number": 4.27, "oxygen_bond_angstrom": 2.212, "share_of_its_oxygens_on_Si": 0.71, "share_of_its_oxygens_on_Hf": 0.35}}, "Si_O_Si_bridges": 41, "oxygens_on_one_Si": 14, "O_O_bonds": 0}, "structure_from_the_learned_potentials": {"cell_angstrom": [10.5, 10.5, 29.0], "elements": "O O O Si O O Si O O Si Si Si O O Si Si O Si O Si O Si Si Si O O Si O Si O O O Si Si O O Si O O Si O O Si O O O O O O O O O O Si O Si Si O O Si O O O O O O O O Si O O O O Hf Hf O O O O O O O O Hf Hf O O Hf O O O Hf O O O O Hf Hf O O O O Hf O Hf O O O Hf O Hf Hf O O O O O Hf Hf Hf O O O Hf Hf O O Hf O Hf O O O Hf O Hf O O O O Hf O Hf O Al O Y O O O Al Y O Al O O Al O O Y O O O Y", "tags": "01101111001111000100001000001101110101111011110100001100111001111000101021211221222121121211111111222211122221221211122112212211122222112112221111111111111111111111", "positions_angstrom": [[9.99, 1.163, 5.502], [7.388, 9.669, 10.933], [6.37, 0.088, 15.912], [6.334, 0.602, 7.292], [10.029, 8.337, 9.471], [6.923, 5.456, 14.828], [3.652, 2.175, 14.706], [0.916, 8.954, 11.461], [8.33, 4.993, 7.995], [7.31, 4.896, 9.259], [10.456, 1.605, 9.354], [3.672, 7.662, 9.42], [7.022, 6.172, 10.217], [0.62, 2.877, 10.255], [10.016, 8.405, 7.883], [2.273, 7.023, 7.112], [2.165, 5.665, 6.214], [6.864, 5.964, 11.827], [5.89, 4.426, 8.578], [10.462, 2.546, 6.291], [2.137, 4.033, 8.284], [7.879, 7.685, 6.069], [1.32, 5.638, 11.872], [8.198, 4.75, 6.378], [9.816, 9.944, 7.382], [5.176, 10.099, 6.74], [4.969, 8.501, 6.962], [7.59, 0.715, 6.274], [7.599, 8.791, 12.271], [8.062, 3.905, 10.29], [8.616, 7.689, 7.506], [4.754, 5.408, 16.106], [8.415, 5.586, 14.269], [10.243, 7.937, 11.002], [2.608, 6.528, 8.637], [6.505, 1.641, 10.889], [9.007, 10.452, 6.057], [0.138, 6.361, 11.036], [3.406, 2.69, 10.264], [7.428, 0.562, 10.142], [2.589, 0.313, 11.644], [3.49, 7.952, 6.518], [3.712, 7.314, 12.477], [8.28, 5.4, 12.587], [9.016, 1.252, 10.078], [2.043, 10.069, 14.27], [8.546, 9.016, 5.305], [10.388, 2.825, 16.556], [6.987, 0.029, 8.657], [0.841, 7.789, 7.161], [8.214, 6.169, 5.535], [1.482, 3.083, 5.931], [4.111, 7.101, 10.894], [3.106, 10.295, 13.107], [6.249, 7.796, 6.224], [5.566, 3.624, 7.179], [2.169, 3.59, 9.839], [4.327, 6.502, 13.729], [0.986, 0.384, 9.54], [2.477, 4.132, 6.699], [10.492, 2.224, 7.874], [4.079, 1.099, 13.47], [6.606, 7.472, 12.374], [2.789, 9.017, 9.629], [2.155, 6.785, 12.638], [5.664, 2.043, 7.492], [4.088, 3.887, 6.551], [4.992, 8.235, 8.551], [1.82, 9.926, 10.537], [6.736, 4.058, 6.131], [2.257, 4.877, 10.816], [9.41, 3.754, 5.948], [3.58, 0.434, 21.681], [8.354, 0.415, 19.595], [2.167, 5.69, 22.166], [0.259, 7.404, 19.432], [2.305, 9.133, 20.012], [8.788, 2.192, 23.646], [8.79, 9.188, 23.647], [0.017, 4.329, 19.018], [1.052, 0.441, 21.881], [6.303, 3.942, 21.881], [0.73, 9.192, 23.693], [1.031, 5.894, 18.207], [10.084, 0.44, 23.273], [9.656, 6.647, 17.478], [5.034, 8.804, 18.949], [2.168, 9.19, 22.166], [4.786, 5.835, 19.064], [8.789, 5.692, 23.648], [7.263, 2.519, 15.804], [8.674, 3.799, 19.578], [9.763, 1.906, 19.211], [4.844, 8.376, 16.25], [7.47, 2.265, 20.106], [8.191, 8.87, 16.23], [6.094, 5.341, 17.638], [5.987, 1.768, 17.028], [8.831, 7.435, 21.688], [3.538, 9.188, 23.639], [8.832, 0.436, 21.69], [0.729, 2.191, 23.694], [1.043, 9.119, 18.474], [2.31, 4.032, 17.872], [1.01, 2.478, 18.436], [6.304, 0.443, 21.88], [3.578, 3.938, 21.683], [1.05, 3.94, 21.878], [4.831, 7.44, 23.268], [7.878, 5.654, 20.001], [7.42, 9.192, 22.174], [2.166, 2.192, 22.165], [7.622, 9.04, 20.083], [5.977, 2.191, 23.694], [2.393, 5.687, 19.961], [9.65, 9.604, 18.746], [2.018, 2.208, 14.792], [4.831, 0.44, 23.266], [10.084, 3.94, 23.272], [0.762, 0.375, 15.62], [2.349, 2.434, 19.938], [1.053, 7.44, 21.88], [6.304, 7.442, 21.882], [3.61, 4.037, 19.44], [4.831, 3.94, 23.267], [5.978, 5.69, 23.695], [0.493, 8.923, 16.296], [6.28, 8.981, 17.36], [0.637, 4.518, 12.823], [7.418, 2.192, 22.172], [3.536, 2.189, 23.636], [3.538, 5.692, 23.638], [0.731, 5.689, 23.692], [10.083, 7.44, 23.272], [1.35, 0.598, 17.575], [8.708, 7.442, 19.37], [3.58, 7.436, 21.681], [5.267, 3.415, 18.28], [7.934, 4.173, 17.658], [8.828, 3.939, 21.69], [7.419, 5.691, 22.174], [5.978, 9.193, 23.694], [3.717, 7.613, 19.591], [9.321, 6.818, 14.666], [9.559, 7.778, 16.136], [9.185, 4.18, 14.698], [9.363, 3.526, 11.801], [4.312, 3.528, 14.009], [2.447, 7.549, 17.915], [7.51, 9.712, 13.525], [5.242, 5.099, 14.355], [3.295, 7.136, 15.82], [5.792, 4.827, 12.291], [8.7, 3.335, 16.254], [3.865, 8.886, 12.836], [4.207, 1.807, 16.134], [7.902, 10.23, 15.122], [1.447, 5.859, 16.132], [9.458, 0.601, 14.976], [4.899, 2.738, 11.76], [9.052, 8.113, 12.024], [7.057, 7.122, 17.932], [6.808, 0.429, 18.315], [0.944, 4.125, 15.091]]}, "structure_after_r2SCAN": {"cell_angstrom": [10.5, 10.5, 29.0], "elements": "O O O Si O O Si O O Si Si Si O O Si Si O Si O Si O Si Si Si O O Si O Si O O O Si Si O O Si O O Si O O Si O O O O O O O O O O Si O Si Si O O Si O O O O O O O O Si O O O O Hf Hf O O O O O O O O Hf Hf O O Hf O O O Hf O O O O Hf Hf O O O O Hf O Hf O O O Hf O Hf Hf O O O O O Hf Hf Hf O O O Hf Hf O O Hf O Hf O O O Hf O Hf O O O O Hf O Hf O Al O Y O O O Al Y O Al O O Al O O Y O O O Y", "tags": "01101111001111000100001000001101110101111011110100001100111001111000101021211221222121121211111111222211122221221211122112212211122222112112221111111111111111111111", "positions_angstrom": [[9.99, 1.163, 5.502], [7.477, 9.584, 10.827], [6.357, 0.087, 15.766], [6.334, 0.602, 7.292], [10.032, 8.381, 9.464], [6.99, 5.468, 14.714], [3.709, 2.158, 14.626], [0.953, 8.993, 11.432], [8.33, 4.993, 7.995], [7.31, 4.896, 9.259], [10.489, 1.606, 9.352], [3.674, 7.652, 9.405], [7.039, 6.19, 10.178], [0.652, 2.87, 10.244], [10.016, 8.405, 7.883], [2.273, 7.023, 7.112], [2.165, 5.665, 6.214], [6.895, 5.975, 11.788], [5.89, 4.426, 8.578], [10.462, 2.546, 6.291], [2.137, 4.033, 8.284], [7.879, 7.685, 6.069], [1.342, 5.639, 11.808], [8.198, 4.75, 6.378], [9.816, 9.944, 7.382], [5.176, 10.099, 6.74], [4.969, 8.501, 6.962], [7.59, 0.715, 6.274], [7.648, 8.784, 12.216], [8.035, 3.864, 10.262], [8.616, 7.689, 7.506], [4.827, 5.382, 15.999], [8.481, 5.577, 14.164], [10.29, 7.963, 10.987], [2.608, 6.528, 8.637], [6.579, 1.582, 10.927], [9.007, 10.452, 6.057], [0.209, 6.398, 10.942], [3.45, 2.666, 10.215], [7.48, 0.525, 10.135], [2.692, 0.313, 11.56], [3.49, 7.952, 6.518], [3.726, 7.287, 12.433], [8.336, 5.433, 12.479], [9.054, 1.225, 10.05], [2.057, 10.083, 14.141], [8.546, 9.016, 5.305], [10.429, 2.788, 16.38], [6.987, 0.029, 8.657], [0.841, 7.789, 7.161], [8.214, 6.169, 5.535], [1.482, 3.083, 5.931], [4.125, 7.077, 10.854], [3.172, 10.284, 13.035], [6.249, 7.796, 6.224], [5.566, 3.624, 7.179], [2.203, 3.566, 9.833], [4.378, 6.445, 13.628], [1.035, 0.398, 9.497], [2.477, 4.132, 6.699], [10.492, 2.224, 7.874], [4.158, 1.066, 13.412], [6.647, 7.478, 12.342], [2.788, 9.002, 9.567], [2.169, 6.77, 12.607], [5.664, 2.043, 7.492], [4.088, 3.887, 6.551], [4.992, 8.235, 8.551], [1.866, 9.939, 10.492], [6.736, 4.058, 6.131], [2.31, 4.861, 10.792], [9.41, 3.754, 5.948], [3.652, 0.427, 21.497], [8.432, 0.41, 19.428], [2.239, 5.683, 21.982], [0.329, 7.401, 19.268], [2.371, 9.129, 19.829], [8.86, 2.185, 23.461], [8.862, 9.181, 23.462], [0.091, 4.313, 18.829], [1.124, 0.434, 21.696], [6.375, 3.935, 21.697], [0.802, 9.184, 23.508], [1.085, 5.888, 18.054], [10.156, 0.433, 23.088], [9.718, 6.648, 17.32], [5.087, 8.807, 18.795], [2.24, 9.183, 21.982], [4.848, 5.838, 18.904], [8.861, 5.685, 23.464], [7.267, 2.515, 15.602], [8.753, 3.783, 19.415], [9.844, 1.899, 19.045], [4.907, 8.358, 16.084], [7.541, 2.26, 19.915], [8.22, 8.85, 16.057], [6.186, 5.333, 17.52], [6.039, 1.774, 16.901], [8.904, 7.428, 21.504], [3.61, 9.181, 23.455], [8.904, 0.429, 21.505], [0.802, 2.184, 23.509], [1.112, 9.11, 18.311], [2.386, 4.017, 17.686], [1.092, 2.474, 18.283], [6.376, 0.436, 21.696], [3.651, 3.931, 21.498], [1.123, 3.933, 21.694], [4.904, 7.433, 23.083], [7.929, 5.637, 19.797], [7.492, 9.185, 21.989], [2.238, 2.185, 21.981], [7.685, 9.036, 19.891], [6.05, 2.184, 23.51], [2.453, 5.682, 19.77], [9.714, 9.59, 18.561], [2.08, 2.216, 14.655], [4.903, 0.433, 23.082], [10.156, 3.933, 23.088], [0.78, 0.368, 15.506], [2.423, 2.425, 19.756], [1.125, 7.433, 21.695], [6.377, 7.435, 21.698], [3.675, 4.038, 19.27], [4.904, 3.933, 23.082], [6.05, 5.683, 23.51], [0.54, 8.92, 16.136], [6.324, 8.971, 17.22], [0.631, 4.511, 12.718], [7.49, 2.185, 21.988], [3.609, 2.182, 23.452], [3.611, 5.685, 23.453], [0.804, 5.682, 23.508], [10.156, 7.433, 23.087], [1.417, 0.59, 17.42], [8.774, 7.446, 19.216], [3.653, 7.429, 21.497], [5.345, 3.419, 18.136], [8.004, 4.124, 17.48], [8.901, 3.932, 21.505], [7.491, 5.684, 21.99], [6.05, 9.186, 23.509], [3.775, 7.606, 19.428], [9.414, 6.786, 14.546], [9.612, 7.788, 15.997], [9.209, 4.128, 14.515], [9.333, 3.511, 11.811], [4.383, 3.498, 13.922], [2.511, 7.546, 17.745], [7.515, 9.799, 13.389], [5.311, 5.063, 14.274], [3.365, 7.095, 15.713], [5.855, 4.808, 12.238], [8.732, 3.272, 16.079], [3.897, 8.857, 12.777], [4.224, 1.79, 16.066], [7.904, 10.239, 15.011], [1.502, 5.847, 15.979], [9.463, 0.603, 14.892], [4.956, 2.713, 11.724], [9.112, 8.11, 12.028], [7.124, 7.119, 17.76], [6.906, 0.427, 18.127], [0.991, 4.115, 14.978]]}, "run_times": ["melt and quench of 2 cells with the learned potential PET-MAD, 64 runs (164 atoms): 1,967 to 5,320 s each on 4 vCPUs (AMD EPYC, Intel Xeon).", "r²SCAN relaxation, 128 runs (164 atoms): 101 to 835 s each on 16 vCPUs (AMD EPYC, Intel Xeon).", "HSE06 single point, 4 runs (164 atoms): 487 to 615 s each on 16 vCPUs (AMD EPYC)."]}